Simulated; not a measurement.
{"formula": "Ca(VO)2(PO4)2·4H2O", "space_group": "P1", "property": "magnetic ground state among collinear orders", "method": {"name": "r²SCAN+U (U = 1 eV on V)", "program": "dft", "known_error": "On oxides and halides with a U in our tests, it told rightly whether a magnet has a net moment or is an antiferromagnet in 158 of 184, missed measured ordered moments by 0.3 μB on average, and gave an order to 10 of 11 that really have none. Its competing phases and elements may have used one too. Put on one zero, their energies agreed within 0.13 meV per atom in nine of ten, but about one magnetic run in fifty ended in another state."}, "notes": ["The moments are spins alone, and a site's is that within a sphere whose radius is about 0.4 of its atom's shortest bond.", "A label such as V1 counts that element's sites, in the structure's order.", "A U can give moments to a compound with one d electron that really has none, as it does the metal SrVO₃, and VO₂, whose ions really pair."], "caution": "Some of these results are doubtful; see the notes after them.", "structure": {"cell": {"a": 6.343, "b": 6.34, "c": 6.599, "alpha": 107.06, "beta": 94.07, "gamma": 89.69}, "sites": [["Ca", "1a", -0.0139, -0.0087, -0.0114], ["V", "1a", 0.2022, 0.5293, 0.6233], ["V", "1a", 0.6919, 0.9619, 0.4438], ["H", "1a", 0.105, 0.5558, 0.0434], ["H", "1a", 0.2954, 0.7223, 0.1273], ["H", "1a", 0.3349, 0.213, 0.9181], ["H", "1a", 0.3435, 0.2817, 1.1697], ["H", "1a", 0.6017, 0.751, 0.9455], ["H", "1a", 0.5429, 0.9937, 0.0551], ["H", "1a", 0.8158, 0.4645, 0.1584], ["H", "1a", 0.832, 0.3973, 0.9085], ["P", "1a", 0.1925, 0.9972, 0.5222], ["P", "1a", 0.693, 0.4976, 0.5391], ["O", "1a", 0.1684, 0.8551, 0.6732], ["O", "1a", 0.196, 0.4569, 0.3707], ["O", "1a", 0.1979, 0.6583, 0.0023], ["O", "1a", 0.2219, 0.234, 0.6719], ["O", "1a", 0.3417, 0.1561, 0.0416], ["O", "1a", 0.381, 0.9239, 0.3871], ["O", "1a", 0.514, 0.5717, 0.691], ["O", "1a", 0.6488, 0.8797, 0.0658], ["O", "1a", 0.6643, 0.2572, 0.404], ["O", "1a", 0.702, 0.6322, 0.3789], ["O", "1a", 0.7367, 0.0217, 0.6969], ["O", "1a", 0.893, 0.3737, 0.0393], ["O", "1a", 0.8966, 0.5358, 0.6895], ["O", "1a", 0.9959, 0.9732, 0.3638]], "relaxed_in": "r²SCAN+U (U = 1 eV on V)", "starting_structure": "a measured one from the Crystallography Open Database"}, "values": {"magnetic_order": "ferromagnetic", "kind_of_order_is_decided_in_this_method": false, "net_moment_μB_per_formula_unit": 2.0, "magnetisation_T": 0.092, "site_moments_μB": {"V1": 0.72, "V2": 0.72, "O2": -0.12, "O11": -0.11}, "list_of_orders": [{"order": "parallel spins", "energy_meV_per_magnetic_atom": 0}, {"order": "spins opposed in none of the V1–V2 pairs at 4.55 Å, none at 4.59 Å, none at 4.68 Å and all at 5.96 Å", "energy_meV_per_magnetic_atom": 0.0}, {"order": "spins opposed in all of the V1–V2 pairs at 4.55 Å, none at 4.59 Å, half at 4.68 Å and none at 5.96 Å", "energy_meV_per_magnetic_atom": 0.1}, {"order": "spins opposed in all of the V1–V2 pairs at 4.55 Å, none at 4.59 Å, half at 4.68 Å and all at 5.96 Å", "energy_meV_per_magnetic_atom": 0.1}]}, "ground_state": {"method": "r²SCAN+U", "program": "dft", "energy_above_hull_meV_per_atom": 0}, "notes_on_the_results": {"notes": ["By their coarse meshes of k-points, the list's energies can be several meV off.", "The lowest orders that were compared lie within 1 meV per magnetic atom of each other, so in this method the crystal would order only below about 10 K, if at all, unless other pairs of spins couple more strongly.", "The magnetic order is undecided, since the lowest states are too close to rank with confidence. One of them has opposed spins and no net moment, and the values are for another.", "This is the lowest state found from 17 collinear starts. The list's distances and energies, per V, are from rougher runs with fewer k-points, on the structure relaxed from parallel spins. With the full k-points, and relaxed only where that promised a gain, the best other state lies within 0.1 meV per V of it. In the rougher runs, an opposed order at +0.2 meV per V has a gap in r²SCAN+U that is 0.19 eV wider than parallel spins'. The list leaves out further states, from +0.2 up.", "The electrons with a U may settle in several states, and this is the lowest that a search found in this cell."]}}